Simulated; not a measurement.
{"formula": "FeRu4Al3", "space_group": "P4/mmm", "property": "magnetic moments under pressure", "method": {"name": "r²SCAN, from cells of slightly less and more volume with the shape and atoms relaxed, at 0 K", "program": "dft", "known_error": "In our tests of r²SCAN on three strongly magnetic metals, the net moment's fall with pressure was within 12% of the measured one in two of them, but three times too small in YFe₂, and in 29 crystals whose d ln m/d ln V was 1 or more, another meta-GGA found no magnetic order in half, and typically differed by a factor of two in the rest."}, "notes": ["The remaining notes are on the crystal's structure and ground state.", "r²SCAN can give a metal moments that are too large, or that the real one lacks, and can choose the wrong order."], "structure": {"cell": {"a": 4.198, "c": 5.96}, "sites": [["Fe", "1a", 0, 0, 0], ["Ru", "4i", 0, 0.5, 0.2475], ["Al", "1b", 0, 0, 0.5], ["Al", "1c", 0.5, 0.5, 0], ["Al", "1d", 0.5, 0.5, 0.5]], "relaxed_in": "r²SCAN", "starting_structure": "a guess, made by putting other elements into another crystal's structure, and relaxing or resizing it with learned potentials"}, "values": {"log_moment_slope_with_log_volume": 1.0, "hydrostatic_bulk_modulus_GPa": 226}, "ground_state": {"method": "r²SCAN", "program": "dft", "energy_above_hull_meV_per_atom": 0, "magnetic_order": "antiferromagnetic"}, "notes_on_the_results": {"notes": ["With 2% less and more volume (steps of 0.02 in ln V), and the shape and atoms relaxed, in the same magnetic order, the pressure changes by +4.72 and −4.32 GPa, which is a bulk modulus of 226 GPa. Each 1% of volume changes a by 0.33% and c by 0.33%.", "The integral of the spin density's size, which is 0.49 μB per atom, changes by −2.02% when squeezed and by +2.00% when stretched, so d ln m/d ln V is 1.00."]}, "run_times": {"this_property": ["r²SCAN relaxation in a fixed cell, 6 runs (16 atoms, 432 k-points, spin-polarised): from 32 s (1 step) to 71 s (3 steps) on 16 vCPUs (Intel Xeon), summing to 4.8 min."]}}